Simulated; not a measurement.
{"series": "Monolayers with Na on the site of a cation", "what_changes": "the host", "about": "These values are gathered from the members' own records, and the series may have further members that aren't given here. A pair of members is compared in the methods that have both. The methods disagree on it if two put it in opposite orders, each by more than any stated margin, and it's otherwise too close to tell if one is within that margin. Signs are counted likewise. A percentage is null where the mean size is within the margin. Agreement between methods doesn't show that they're right.", "quantities": [{"quantity": "the neutral defect's formation energy, with every element from its own phase, in eV", "methods_and_checks": ["Plane-wave DFT, of single defects or pairs in free-standing monolayers, in cells of 72 to 252 sites at Γ, with no spin–orbit coupling. Each charge's lowest shape and spin was searched for, and charged cells are corrected to a lone defect. HSE06, r²SCAN+rVV10 and rev-vdW-DF2 are relaxed on their own lattices. The screened hybrid, whose exact exchange follows the sheet's screening, is a single point on HSE06's structure. X_Y is X on a site of Y, v a vacancy, ad an adatom and i an interstitial. The levels missed their lab check, by about 15% of the gap against 12 that were measured on substrates, and ordered those no better than chance. HSE06's type of doping was right in 24 of 26 cases. No formation energy was checked against a measurement."], "members": [{"member": "Na_Mo in MoS₂", "HSE06": 6.41, "r²SCAN+rVV10": 5.56, "rev-vdW-DF2": 5.55}, {"member": "Na_W in WS₂", "HSE06": 5.82, "r²SCAN+rVV10": 5.03, "rev-vdW-DF2": 5.05}, {"member": "Na_W in WSe₂", "HSE06": 4.58, "r²SCAN+rVV10": 3.83, "rev-vdW-DF2": 3.87}, {"member": "Na_Mo in MoSe₂", "HSE06": 5.23, "r²SCAN+rVV10": 4.47, "rev-vdW-DF2": 4.45}, {"member": "Na_Mo in MoTe₂", "note": "At the charge 0, r²SCAN+rVV10 has another shape or spin than HSE06, and rev-vdW-DF2 starts from that.", "HSE06": 3.65, "r²SCAN+rVV10": 3.1, "rev-vdW-DF2": 3.24}, {"member": "Na_B in h-BN", "HSE06": 7.61, "r²SCAN+rVV10": 7.02, "rev-vdW-DF2": 6.95}, {"member": "Na_In in InSe", "note": "At the charge 0, r²SCAN+rVV10 has another shape or spin than HSE06, and rev-vdW-DF2 starts from that. At the charge 0 the same atoms were 0.5 eV lower as another defect, in HSE06, which isn't counted.", "HSE06": 0.91, "r²SCAN+rVV10": 0.96, "rev-vdW-DF2": 0.71}, {"member": "Na_Hf in HfS₂", "note": "The defect overlaps its images, so this value depends on the cell's size. In r²SCAN+rVV10 it moves by +0.13 eV from Γ to the zone's boundary. In rev-vdW-DF2 a carrier spreads over the cell, unlike in HSE06. At the charge 0, r²SCAN+rVV10 has another shape or spin than HSE06, and rev-vdW-DF2 starts from that. At the charge 0 the same atoms were 0.6 eV lower as another defect, in HSE06, which isn't counted.", "HSE06": 6.64, "r²SCAN+rVV10": 6.43, "rev-vdW-DF2": 5.71}, {"member": "Na_Pt in PtSe₂", "note": "Its reservoir is a metal that HSE06 suits poorly. The defect overlaps its images, so this value depends on the cell's size. In r²SCAN+rVV10 it moves by +0.28 eV from Γ to the zone's boundary.", "HSE06": 2.7, "r²SCAN+rVV10": 1.64, "rev-vdW-DF2": 1.38}, {"member": "Na_Sn in SnS₂", "note": "At the charge 0 the same atoms were 0.2 eV lower as another defect, in HSE06, which isn't counted.", "HSE06": 2.04, "r²SCAN+rVV10": 2.18, "rev-vdW-DF2": 1.82}, {"member": "Na_Sn in SnSe₂", "note": "At the charge 0, r²SCAN+rVV10 has another shape or spin than HSE06, and rev-vdW-DF2 starts from that.", "HSE06": 1.46, "r²SCAN+rVV10": 1.6, "rev-vdW-DF2": 1.25}, {"member": "Na_Ga in GaSe", "note": "At the charge 0, r²SCAN+rVV10 has another shape or spin than HSE06, and rev-vdW-DF2 starts from that. At the charge 0 the same atoms were 0.5 eV lower as another defect, in HSE06, which isn't counted.", "HSE06": 1.13, "r²SCAN+rVV10": 1.09, "rev-vdW-DF2": 0.99}, {"member": "Na_Ga in GaS", "note": "At the charge 0 the same atoms were 0.7 eV lower as another defect, in HSE06, which isn't counted.", "HSE06": 1.26, "r²SCAN+rVV10": 1.25, "rev-vdW-DF2": 1.11}, {"member": "Na_Ga in GaTe", "note": "At the charge 0 the same atoms were 0.2 eV lower as another defect, in HSE06, which isn't counted.", "HSE06": 0.75, "r²SCAN+rVV10": 0.54, "rev-vdW-DF2": 0.5}, {"member": "Na_Sn in SnO", "HSE06": -0.12, "r²SCAN+rVV10": -0.09, "rev-vdW-DF2": 0.11}, {"member": "Na_Sn in SnS", "note": "In rev-vdW-DF2 a carrier spreads over the cell, unlike in HSE06.", "HSE06": -0.56, "r²SCAN+rVV10": -0.8, "rev-vdW-DF2": -0.65}, {"member": "Na_Sn in SnSe", "note": "A carrier spreads over the cell, so this value depends on the cell's size. In r²SCAN+rVV10 it moves by +0.29 eV from Γ to the zone's boundary.", "HSE06": -0.85, "r²SCAN+rVV10": -1.13, "rev-vdW-DF2": -0.96}, {"member": "Na_Ge in GeS", "note": "The defect overlaps its images, so this value depends on the cell's size. In r²SCAN+rVV10 it moves by +0.12 eV from Γ to the zone's boundary. In rev-vdW-DF2 a carrier spreads over the cell, unlike in HSE06.", "HSE06": -0.73, "r²SCAN+rVV10": -1.0, "rev-vdW-DF2": -0.92}, {"member": "Na_Ge in GeSe", "note": "A carrier spreads over the cell, so this value depends on the cell's size. In r²SCAN+rVV10 it moves by +0.17 eV from Γ to the zone's boundary.", "HSE06": -1.09, "r²SCAN+rVV10": -1.39, "rev-vdW-DF2": -1.3}], "agreement": {"margin": 0.1, "all methods": {"on_each_member's_sign": {"agree": 18, "disagree": 1}, "on_each_pair's_order": {"agree": 168, "disagree": 1, "too_close_to_tell": 2}}, "r²SCAN+rVV10 against HSE06": {"on_each_member's_sign": {"agree": 18, "disagree": 0, "too_close_to_tell": 1}, "on_each_pair's_order": {"agree": 169, "disagree": 1, "too_close_to_tell": 1}, "mean_difference": -0.345, "mean_absolute_difference_as_percent_of_the_mean_size": 13.6, "mean_absolute_difference_in_changes_between_members_as_percent_of_their_mean_size": 13.0}, "rev-vdW-DF2 against HSE06": {"on_each_member's_sign": {"agree": 18, "disagree": 1}, "on_each_pair's_order": {"agree": 169, "disagree": 1, "too_close_to_tell": 1}, "mean_difference": -0.42, "mean_absolute_difference_as_percent_of_the_mean_size": 15.8, "mean_absolute_difference_in_changes_between_members_as_percent_of_their_mean_size": 13.1}}}, {"quantity": "the (+1/0) level, in eV above the middle of each method's own gap", "methods_and_checks": ["Plane-wave DFT, of single defects or pairs in free-standing monolayers, in cells of 72 to 252 sites at Γ, with no spin–orbit coupling. Each charge's lowest shape and spin was searched for, and charged cells are corrected to a lone defect. HSE06, r²SCAN+rVV10 and rev-vdW-DF2 are relaxed on their own lattices. The screened hybrid, whose exact exchange follows the sheet's screening, is a single point on HSE06's structure. X_Y is X on a site of Y, v a vacancy, ad an adatom and i an interstitial. The levels missed their lab check, by about 15% of the gap against 12 that were measured on substrates, and ordered those no better than chance. HSE06's type of doping was right in 24 of 26 cases. No formation energy was checked against a measurement."], "members": [{"member": "Na_Mo in MoS₂", "note": "HSE06's gap is 2.22 eV.", "HSE06": -0.89, "screened hybrid": -0.86, "r²SCAN+rVV10": -0.85, "rev-vdW-DF2": -0.81}, {"member": "Na_W in WS₂", "note": "HSE06's gap is 2.36 eV.", "HSE06": -0.95, "screened hybrid": -0.93, "r²SCAN+rVV10": -0.9, "rev-vdW-DF2": -0.89}, {"member": "Na_W in WSe₂", "note": "HSE06's gap is 2.08 eV.", "HSE06": -0.88, "screened hybrid": -0.86, "r²SCAN+rVV10": -0.83, "rev-vdW-DF2": -0.81}, {"member": "Na_Mo in MoSe₂", "note": "HSE06's gap is 1.98 eV.", "HSE06": -0.86, "screened hybrid": -0.82, "r²SCAN+rVV10": -0.78, "rev-vdW-DF2": -0.74}, {"member": "Na_Mo in MoTe₂", "note": "HSE06's gap is 1.57 eV. At the charge +1, r²SCAN+rVV10 has another shape or spin than HSE06, and rev-vdW-DF2 starts from that. At the charge 0, r²SCAN+rVV10 has another shape or spin than HSE06, and rev-vdW-DF2 starts from that.", "HSE06": -0.77, "screened hybrid": -0.73, "r²SCAN+rVV10": -0.71, "rev-vdW-DF2": -0.59}, {"member": "Na_B in h-BN", "note": "HSE06's gap is 5.67 eV.", "HSE06": -2.85, "screened hybrid": -2.57, "r²SCAN+rVV10": -3.09}, {"member": "Na_In in InSe", "note": "HSE06's gap is 2.27 eV. In HSE06 and the screened hybrid the perfect sheet's own level for trapped holes is deeper than this one or within 0.2 eV of it, so in this step the defect holds them little better, if at all. At the charge 0, r²SCAN+rVV10 has another shape or spin than HSE06, and rev-vdW-DF2 starts from that. At the charge +1 the same atoms were 0.3 eV lower as another defect, in HSE06, which isn't counted. At the charge 0 the same atoms were 0.5 eV lower as another defect, in HSE06, which isn't counted. In HSE06 the charge +1 is never the lowest (negative U).", "HSE06": -1.32, "screened hybrid": -1.33, "r²SCAN+rVV10": -1.33, "rev-vdW-DF2": -1.03}, {"member": "Na_Hf in HfS₂", "note": "A relaxation didn't end."}, {"member": "Na_Pt in PtSe₂", "note": "HSE06's gap is 1.98 eV.", "HSE06": -0.88, "screened hybrid": -0.8, "r²SCAN+rVV10": -0.73, "rev-vdW-DF2": -0.6}, {"member": "Na_Sn in SnS₂", "note": "Its atoms didn't stay as named."}, {"member": "Na_Sn in SnSe₂", "note": "HSE06's gap is 1.52 eV. At the charge 0, r²SCAN+rVV10 has another shape or spin than HSE06, and rev-vdW-DF2 starts from that. At the charge +1 the same atoms were 0.2 eV lower as another defect, in r²SCAN+rVV10, which isn't counted.", "HSE06": 0.01, "screened hybrid": -0.1, "r²SCAN+rVV10": -0.21, "rev-vdW-DF2": -0.07}, {"member": "Na_Ga in GaSe", "note": "HSE06's gap is 2.85 eV. In HSE06 and the screened hybrid the perfect sheet's own level for trapped holes is deeper than this one or within 0.2 eV of it, so in this step the defect holds them little better, if at all. At the charge 0, r²SCAN+rVV10 has another shape or spin than HSE06, and rev-vdW-DF2 starts from that. At the charge 0 the same atoms were 0.5 eV lower as another defect, in HSE06, which isn't counted.", "HSE06": -1.71, "screened hybrid": -1.71, "r²SCAN+rVV10": -1.56, "rev-vdW-DF2": -1.21}, {"member": "Na_Ga in GaS", "note": "HSE06's gap is 3.24 eV. In HSE06 and the screened hybrid the perfect sheet's own level for trapped holes is deeper than this one or within 0.2 eV of it, so in this step the defect holds them little better, if at all. At the charge 0 the same atoms were 0.7 eV lower as another defect, in HSE06, which isn't counted.", "HSE06": -1.87, "screened hybrid": -1.88, "r²SCAN+rVV10": -1.73}, {"member": "Na_Ga in GaTe", "note": "HSE06's gap is 2.17 eV. In HSE06 and the screened hybrid the perfect sheet's own level for trapped holes is deeper than this one or within 0.2 eV of it, so in this step the defect holds them little better, if at all. At the charge 0 the same atoms were 0.2 eV lower as another defect, in HSE06, which isn't counted.", "HSE06": -1.32, "screened hybrid": -1.32, "r²SCAN+rVV10": -1.18, "rev-vdW-DF2": -0.99}, {"member": "Na_Sn in SnO", "note": "HSE06's gap is 3.99 eV. In the screened hybrid the perfect sheet's own level for trapped holes is deeper than this one or within 0.2 eV of it, so in this step the defect holds them little better, if at all. At the charge +1, r²SCAN+rVV10 has another shape or spin than HSE06, and rev-vdW-DF2 starts from that.", "HSE06": -1.72, "screened hybrid": -1.94, "r²SCAN+rVV10": -1.77, "rev-vdW-DF2": -1.71}, {"member": "Na_Sn in SnS", "note": "HSE06's gap is 2.23 eV. In rev-vdW-DF2 a carrier spreads over the cell, unlike in HSE06. In HSE06 the charge 0 is never the lowest (negative U).", "HSE06": -0.29, "screened hybrid": -0.4, "r²SCAN+rVV10": -0.58, "rev-vdW-DF2": -0.7}, {"member": "Na_Sn in SnSe", "note": "HSE06's gap is 1.60 eV. A carrier spreads over the cell at one of the two charges, so this value depends on the cell's size. In r²SCAN+rVV10 it moves by +0.29 eV from Γ to the zone's boundary. At the charge +1 the carrier is lower when spread over the cell in r²SCAN+rVV10, where a higher state that holds it is counted.", "HSE06": -0.61, "screened hybrid": -0.65, "r²SCAN+rVV10": -0.85}, {"member": "Na_Ge in GeS", "note": "HSE06's gap is 2.46 eV. In rev-vdW-DF2 a carrier spreads over the cell, unlike in HSE06.", "HSE06": -0.74, "screened hybrid": -0.92, "r²SCAN+rVV10": -1.01, "rev-vdW-DF2": -0.88}, {"member": "Na_Ge in GeSe", "note": "No such level was found in or near the gap."}], "agreement": {"margin": 0.1, "all methods": {"on_each_member's_sign": {"agree": 15, "disagree": 0, "too_close_to_tell": 1}, "on_each_pair's_order": {"agree": 89, "disagree": 8, "too_close_to_tell": 23}}, "screened hybrid against HSE06": {"on_each_member's_sign": {"agree": 15, "disagree": 0, "too_close_to_tell": 1}, "on_each_pair's_order": {"agree": 98, "disagree": 1, "too_close_to_tell": 21}, "mean_difference": -0.0106, "mean_absolute_difference_as_percent_of_the_mean_size": 6.7, "mean_absolute_difference_in_changes_between_members_as_percent_of_their_mean_size": 16.1}, "r²SCAN+rVV10 against HSE06": {"on_each_member's_sign": {"agree": 15, "disagree": 0, "too_close_to_tell": 1}, "on_each_pair's_order": {"agree": 93, "disagree": 7, "too_close_to_tell": 20}, "mean_difference": -0.0287, "mean_absolute_difference_as_percent_of_the_mean_size": 12.3, "mean_absolute_difference_in_changes_between_members_as_percent_of_their_mean_size": 24.8}, "rev-vdW-DF2 against HSE06": {"on_each_member's_sign": {"agree": 12, "disagree": 0, "too_close_to_tell": 1}, "on_each_pair's_order": {"agree": 54, "disagree": 3, "too_close_to_tell": 21}, "mean_difference": 0.0992, "mean_absolute_difference_as_percent_of_the_mean_size": 20.7, "mean_absolute_difference_in_changes_between_members_as_percent_of_their_mean_size": 48.0}}}, {"quantity": "the (0/-1) level, in eV above the middle of each method's own gap", "methods_and_checks": ["Plane-wave DFT, of single defects or pairs in free-standing monolayers, in cells of 72 to 252 sites at Γ, with no spin–orbit coupling. Each charge's lowest shape and spin was searched for, and charged cells are corrected to a lone defect. HSE06, r²SCAN+rVV10 and rev-vdW-DF2 are relaxed on their own lattices. The screened hybrid, whose exact exchange follows the sheet's screening, is a single point on HSE06's structure. X_Y is X on a site of Y, v a vacancy, ad an adatom and i an interstitial. The levels missed their lab check, by about 15% of the gap against 12 that were measured on substrates, and ordered those no better than chance. HSE06's type of doping was right in 24 of 26 cases. No formation energy was checked against a measurement."], "members": [{"member": "Na_Mo in MoS₂", "note": "HSE06's gap is 2.22 eV.", "HSE06": 0.02, "screened hybrid": 0.04, "r²SCAN+rVV10": 0.02, "rev-vdW-DF2": 0.07}, {"member": "Na_W in WS₂", "note": "HSE06's gap is 2.36 eV.", "HSE06": -0.01, "screened hybrid": 0.01, "r²SCAN+rVV10": 0.01, "rev-vdW-DF2": 0.03}, {"member": "Na_W in WSe₂", "note": "HSE06's gap is 2.08 eV.", "HSE06": -0.03, "screened hybrid": -0.02, "r²SCAN+rVV10": -0.01, "rev-vdW-DF2": 0.01}, {"member": "Na_Mo in MoSe₂", "note": "HSE06's gap is 1.98 eV.", "HSE06": -0.04, "screened hybrid": -0.01, "r²SCAN+rVV10": -0.01, "rev-vdW-DF2": 0.04}, {"member": "Na_Mo in MoTe₂", "note": "HSE06's gap is 1.57 eV. At the charge 0, r²SCAN+rVV10 has another shape or spin than HSE06, and rev-vdW-DF2 starts from that.", "HSE06": -0.07, "screened hybrid": -0.04, "r²SCAN+rVV10": -0.03, "rev-vdW-DF2": 0.02}, {"member": "Na_B in h-BN", "note": "HSE06's gap is 5.67 eV.", "HSE06": 0.46, "screened hybrid": 0.73, "r²SCAN+rVV10": 0.22, "rev-vdW-DF2": 0.24}, {"member": "Na_In in InSe", "note": "HSE06's gap is 2.27 eV. At the charge 0, r²SCAN+rVV10 has another shape or spin than HSE06, and rev-vdW-DF2 starts from that. At the charge 0 the same atoms were 0.5 eV lower as another defect, in HSE06, which isn't counted.", "HSE06": 0.36, "screened hybrid": 0.25, "r²SCAN+rVV10": 0.23, "rev-vdW-DF2": 0.45}, {"member": "Na_Hf in HfS₂", "note": "HSE06's gap is 2.18 eV. In rev-vdW-DF2 a carrier spreads over the cell, unlike in HSE06. At the charge 0, r²SCAN+rVV10 has another shape or spin than HSE06, and rev-vdW-DF2 starts from that. At the charge 0 the same atoms were 0.6 eV lower as another defect, in HSE06, which isn't counted.", "HSE06": -0.59, "screened hybrid": -0.66, "r²SCAN+rVV10": -0.58, "rev-vdW-DF2": -0.4}, {"member": "Na_Pt in PtSe₂", "note": "HSE06's gap is 1.98 eV.", "HSE06": -0.16, "screened hybrid": -0.01, "r²SCAN+rVV10": 0.05, "rev-vdW-DF2": 0.18}, {"member": "Na_Sn in SnS₂", "note": "HSE06's gap is 2.52 eV. At the charge -1, r²SCAN+rVV10 has another shape or spin than HSE06, and rev-vdW-DF2 starts from that. At the charge 0 the same atoms were 0.2 eV lower as another defect, in HSE06, which isn't counted.", "HSE06": 0.34, "screened hybrid": 0.34, "r²SCAN+rVV10": 0.27, "rev-vdW-DF2": 0.3}, {"member": "Na_Sn in SnSe₂", "note": "HSE06's gap is 1.52 eV. At the charge 0, r²SCAN+rVV10 has another shape or spin than HSE06, and rev-vdW-DF2 starts from that.", "HSE06": 0.24, "screened hybrid": 0.2, "r²SCAN+rVV10": 0.17, "rev-vdW-DF2": 0.23}, {"member": "Na_Ga in GaSe", "note": "HSE06's gap is 2.85 eV. At the charge 0, r²SCAN+rVV10 has another shape or spin than HSE06, and rev-vdW-DF2 starts from that. At the charge 0 the same atoms were 0.5 eV lower as another defect, in HSE06, which isn't counted.", "HSE06": 0.3, "screened hybrid": 0.21, "r²SCAN+rVV10": 0.14, "rev-vdW-DF2": 0.38}, {"member": "Na_Ga in GaS", "note": "HSE06's gap is 3.24 eV. At the charge 0 the same atoms were 0.7 eV lower as another defect, in HSE06, which isn't counted.", "HSE06": 0.39, "screened hybrid": 0.3, "r²SCAN+rVV10": 0.24, "rev-vdW-DF2": 0.34}, {"member": "Na_Ga in GaTe", "note": "HSE06's gap is 2.17 eV. At the charge 0 the same atoms were 0.2 eV lower as another defect, in HSE06, which isn't counted.", "HSE06": 0.45, "screened hybrid": 0.41, "r²SCAN+rVV10": 0.54, "rev-vdW-DF2": 0.61}, {"member": "Na_Sn in SnO", "note": "HSE06's gap is 3.99 eV.", "HSE06": -0.97, "screened hybrid": -0.96, "r²SCAN+rVV10": -0.98, "rev-vdW-DF2": -0.93}, {"member": "Na_Sn in SnS", "note": "HSE06's gap is 2.23 eV. In rev-vdW-DF2 a carrier spreads over the cell, unlike in HSE06. In HSE06 the charge 0 is never the lowest (negative U).", "HSE06": -0.6, "screened hybrid": -0.64, "r²SCAN+rVV10": -0.62, "rev-vdW-DF2": -0.47}, {"member": "Na_Sn in SnSe", "note": "HSE06's gap is 1.60 eV. A carrier spreads over the cell, so this is a shallow, band-like level whose depth is mostly set by the cell's size, above all in the screened hybrid. In r²SCAN+rVV10 it moves by -0.30 eV from Γ to the zone's boundary.", "HSE06": -0.52, "screened hybrid": -0.6, "r²SCAN+rVV10": -0.44, "rev-vdW-DF2": -0.31}, {"member": "Na_Ge in GeS", "note": "HSE06's gap is 2.46 eV. In rev-vdW-DF2 a carrier spreads over the cell, unlike in HSE06.", "HSE06": -0.59, "screened hybrid": -0.61, "r²SCAN+rVV10": -0.55, "rev-vdW-DF2": -0.36}, {"member": "Na_Ge in GeSe", "note": "HSE06's gap is 1.91 eV. A carrier spreads over the cell, so this is a shallow, band-like level whose depth is mostly set by the cell's size, above all in the screened hybrid. In r²SCAN+rVV10 it moves by -0.17 eV from Γ to the zone's boundary.", "HSE06": -0.48, "screened hybrid": -0.53, "r²SCAN+rVV10": -0.37, "rev-vdW-DF2": -0.25}], "agreement": {"margin": 0.1, "all methods": {"on_each_member's_sign": {"agree": 13, "disagree": 1, "too_close_to_tell": 5}, "on_each_pair's_order": {"agree": 126, "disagree": 7, "too_close_to_tell": 38}}, "screened hybrid against HSE06": {"on_each_member's_sign": {"agree": 13, "disagree": 0, "too_close_to_tell": 6}, "on_each_pair's_order": {"agree": 132, "disagree": 0, "too_close_to_tell": 39}, "mean_difference": -0.00474, "mean_absolute_difference_as_percent_of_the_mean_size": 17.7, "mean_absolute_difference_in_changes_between_members_as_percent_of_their_mean_size": 18.4}, "r²SCAN+rVV10 against HSE06": {"on_each_member's_sign": {"agree": 13, "disagree": 0, "too_close_to_tell": 6}, "on_each_pair's_order": {"agree": 130, "disagree": 0, "too_close_to_tell": 41}, "mean_difference": -0.0105, "mean_absolute_difference_as_percent_of_the_mean_size": 22.7, "mean_absolute_difference_in_changes_between_members_as_percent_of_their_mean_size": 24.3}, "rev-vdW-DF2 against HSE06": {"on_each_member's_sign": {"agree": 13, "disagree": 1, "too_close_to_tell": 5}, "on_each_pair's_order": {"agree": 131, "disagree": 5, "too_close_to_tell": 35}, "mean_difference": 0.0884, "mean_absolute_difference_as_percent_of_the_mean_size": 35.0, "mean_absolute_difference_in_changes_between_members_as_percent_of_their_mean_size": 28.3}}}]}